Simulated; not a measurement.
{"material": "NiB on InGaP₂(001)", "family": "metallic compounds on III–V and II–VI semiconductors", "design": {"semiconductor": "InGaP2", "face": "(001)", "contact": "NiB"}, "name": "NiB on InGaP₂(001)", "semiconductor": "InGaP2", "semiconductor_face": "(001)", "contact": "NiB", "contact_structure": "relaxed from COD 9008947", "contact_space_group": "Cmcm", "spin": "none, so any magnetic order is left out", "terminating_element": null, "segregated_element": null, "method": "Periodic cells of alternating semiconductor and contact, each with two interfaces and its own orientation of the contact, which takes the strain. The learned potential PET-MAD chose each cell's endings and arrangement. Our DFT code then relaxed all but the semiconductor's middle in r²SCAN (PAW, 480 eV). A barrier joins r²SCAN's Fermi level to the bulk's HSE06 band edges through the electrostatic potential in that middle, with spin–orbit coupling in the valence edge. It and the interface energy are means of the cell's two interfaces. The interface energy is against the bulk semiconductor and the strained contact, whose strain energy is the learned potential's, at the chemical potentials given, which are in the middle of any range that is left free, and against the pure element for any added atoms. That with no reservoir has each cell at the potentials that favour it least, of those that the two crystals allow with the difference between the two mixed elements held as given. A relaxation has settled once its forces are under 0.12 eV/Å and the next step promises under 0.03 eV, or once they are under 0.35 eV/Å and two steps have gained under 0.03 eV.", "check_against_measurements": {"summary": "This method failed its comparison with measurements on such contacts. Against 47 published barriers of cleanly laid contacts on III–V crystals, nearly all pure metals and two on an antimony-covered face, it was 0.30 eV off (root mean square), and 0.19 eV too low on average. The difference between two contacts on one crystal was 0.22 eV off, which is worse than the 0.17 eV of predicting none, though the difference between two semiconductors under one metal did beat that. These compounds, the ordered alloys and interface energies are unchecked. So these values are this method's, and aren't known to be a real contact's.", "properties": {}}, "notes": ["every interface is clean and at 0 K; the search lets the outer 3 to 4 Å of each crystal mix, which for a reactive metal can take up most or all of the contact, as that may be only 11 Å thick", "the search is short and can miss the lowest arrangement, and the barriers have no image lowering or band bending", "the k-mesh is shifted to leave out the zone's centre, so states at a band's very edge aren't sampled; a negative barrier means that the Fermi level lies in the band, and its size is rough", "VASP supplied the band edges' small steps from the k-mesh to the true extrema, and the spin–orbit shift", "the two mixed elements' chemical potentials differ as the energies of formation of InP and GaP do, or as nearly as the contact allows", "InGaP₂ is an ordered crystal, which stands for the alloy with equal parts"], "caution": "Some of these results are doubtful; see the notes after them.", "electron_barrier_eV": 0.77, "hole_barrier_eV": 0.96, "hse06_band_gap_eV": 1.73, "interface_energy_J_per_m2": 0.72, "interface_energy_with_no_reservoir_J_per_m2": 1.31, "values_are": "means over the cells", "cells_without_a_result": 0, "barrier_standard_error_eV": 0.1, "barrier_standard_error_is": "from the difference between a cell's two interfaces", "chemical_potentials_against_the_elements_eV": {"In": -0.35, "Ga": -0.64, "P": -0.35, "Ni": -0.25, "B": -0.25}, "cells": [{"contact_face": "(110)", "contact_strains_percent": [1.7, 1.3], "area_angstrom2": 96.1, "formula": "B64Ga24In24Ni80P54", "electron_barrier_eV": 0.78, "hole_barrier_eV": 0.95, "interface_energy_J_per_m2": 0.6, "rough_electron_barriers_at_the_semiconductors_upper_and_lower_faces_from_the_field_in_its_middle_eV": [0.66, 0.9], "k_mesh": [4, 2, 1], "largest_force_eV_per_angstrom": 0.044, "relaxation_settled": true, "thickest_mixed_layer_angstrom": 0.0, "contact_atoms": 144, "contact_atoms_over_3.6_angstrom_from_the_semiconductors": 90, "structure_from_the_learned_potential": {"lattice_angstrom": [[8.004, 0.0, 0.0], [0.0, 12.006, 0.0], [2.768, 1.487, 36.586]], "species": ["Ni", "Ni", "Ni", "Ni", "Ni", "Ni", "Ni", "Ni", "B", "B", "B", "B", "B", "B", "B", "B", "B", "B", "B", "B", "B", "B", "B", "B", "Ni", "Ni", "Ni", "Ni", "Ni", "Ni", "Ni", "Ni", "Ni", "Ni", "Ni", "Ni", "Ni", "Ni", "Ni", "Ni", "P", "P", "P", "P", "P", "P", "In", "In", "In", "In", "In", "In", "P", "P", "P", "P", "P", "P", "Ga", "Ga", "Ga", "Ga", "Ga", "Ga", "P", "P", "P", "P", "P", "P", "In", "In", "In", "In", "In", "In", "P", "P", "P", "P", "P", "P", "Ga", "Ga", "Ga", "Ga", "Ga", "Ga", "P", "P", "P", "P", "P", "P", "In", "In", "In", "In", "In", "In", "P", "P", "P", "P", "P", "P", "Ga", "Ga", "Ga", "Ga", "Ga", "Ga", "P", "P", "P", "P", "P", "P", "In", "In", "In", "In", "In", "In", "P", "P", "P", "P", "P", "P", "Ga", "Ga", "Ga", "Ga", "Ga", "Ga", "P", "P", "P", "P", "P", "P", "Ni", "Ni", "Ni", "Ni", "Ni", "Ni", "Ni", "Ni", "Ni", "Ni", "Ni", "Ni", "Ni", "Ni", "Ni", "Ni", "B", "B", "B", "B", "B", "B", "B", "B", "B", "B", "B", "B", "B", "B", "B", "B", "Ni", "Ni", "Ni", "Ni", "Ni", "Ni", "Ni", "Ni", "Ni", "Ni", "Ni", "Ni", "Ni", "Ni", "Ni", "Ni", "B", "B", "B", "B", "B", "B", "B", "B", "B", "B", "B", "B", "B", "B", "B", "B", "Ni", "Ni", "Ni", "Ni", "Ni", "Ni", "Ni", "Ni", "Ni", "Ni", "Ni", "Ni", "Ni", "Ni", "Ni", "Ni", "B", "B", "B", "B", "B", "B", "B", "B", "B", "B", "B", "B", "B", "B", "B", "B", "Ni", "Ni", "Ni", "Ni", "Ni", "Ni", "Ni", "Ni"], "cartesian_positions_angstrom": [[2.799, 6.476, -15.323], [6.801, 6.476, -15.323], [6.802, 9.523, -15.325], [2.8, 9.523, -15.325], [2.833, 0.524, -15.252], [6.834, 0.525, -15.252], [6.834, 3.463, -15.249], [2.831, 3.463, -15.249], [4.815, 9.512, -14.513], [0.813, 9.512, -14.513], [0.812, 6.483, -14.511], [4.814, 6.483, -14.511], [0.828, 0.508, -14.459], [4.83, 0.509, -14.459], [4.83, 3.478, -14.456], [0.828, 3.478, -14.456], [3.831, 7.998, -14.203], [7.833, 7.998, -14.203], [7.845, 5.03, -14.087], [3.843, 5.03, -14.087], [7.846, 10.963, -14.089], [3.844, 10.964, -14.089], [3.854, 1.993, -13.994], [7.856, 1.993, -13.994], [1.808, 7.999, -13.555], [5.81, 7.999, -13.555], [1.854, 5.011, -13.493], [5.856, 5.011, -13.493], [5.858, 10.986, -13.494], [1.856, 10.986, -13.494], [5.856, 1.994, -13.384], [1.854, 1.992, -13.384], [3.763, 6.625, -12.764], [7.766, 6.625, -12.764], [3.768, 9.371, -12.763], [7.77, 9.371, -12.763], [3.837, 0.373, -12.634], [7.839, 0.373, -12.634], [7.838, 3.617, -12.633], [3.836, 3.617, -12.633], [1.865, 0.074, -11.515], [5.867, 0.073, -11.514], [5.866, 3.928, -11.512], [1.864, 3.929, -11.512], [2.393, 8.007, -11.471], [6.395, 8.007, -11.471], [2.009, 10.052, -9.934], [6.011, 10.051, -9.933], [2.01, 5.962, -9.934], [6.012, 5.962, -9.935], [5.969, 2.001, -9.845], [1.967, 2.002, -9.845], [4.009, 10.011, -8.346], [4.009, 6.006, -8.347], [0.007, 10.011, -8.345], [0.007, 6.006, -8.347], [3.971, 2.005, -8.291], [7.973, 2.005, -8.291], [0.003, -0.013, -7.014], [0.004, 4.024, -7.014], [0.001, 8.008, -7.039], [4.005, 11.993, -7.014], [4.006, 4.024, -7.014], [4.003, 8.008, -7.039], [6.006, -0.004, -5.715], [6.007, 4.005, -5.715], [6.004, 8.004, -5.726], [2.004, 12.002, -5.714], [2.005, 4.005, -5.715], [2.002, 8.004, -5.726], [6.003, 10.005, -4.164], [6.003, 2.001, -4.164], [6.003, 6.003, -4.164], [2.001, 10.005, -4.164], [2.001, 2.001, -4.164], [2.001, 6.003, -4.164], [8.004, 10.005, -2.616], [0.0, 2.001, -2.616], [0.0, 6.003, -2.616], [4.002, 10.005, -2.616], [4.002, 2.001, -2.616], [4.002, 6.003, -2.616], [0.0, 0.0, -1.308], [0.0, 4.002, -1.308], [0.0, 8.004, -1.308], [4.002, 12.006, -1.308], [4.002, 4.002, -1.308], [4.002, 8.004, -1.308], [6.003, 0.0, 0.0], [6.003, 4.002, 0.0], [6.003, 8.004, 0.0], [2.001, 12.006, 0.0], [2.001, 4.002, 0.0], [2.001, 8.004, 0.0], [6.003, 10.005, 1.549], [6.003, 2.001, 1.549], [6.003, 6.003, 1.549], [2.001, 10.005, 1.549], [2.001, 2.001, 1.549], [2.001, 6.003, 1.549], [8.004, 10.005, 3.098], [0.0, 2.001, 3.098], [0.0, 6.003, 3.098], [4.002, 10.005, 3.098], [4.002, 2.001, 3.098], [4.002, 6.003, 3.098], [0.0, 0.0, 4.406], [0.0, 4.002, 4.406], [0.0, 8.004, 4.406], [4.002, 12.006, 4.406], [4.002, 4.002, 4.406], [4.002, 8.004, 4.406], [6.006, -0.015, 5.703], [6.006, 4.006, 5.704], [5.998, 8.0, 5.744], [2.005, 11.991, 5.703], [2.004, 4.006, 5.704], [1.996, 8.0, 5.744], [2.098, 1.996, 7.209], [6.1, 1.996, 7.209], [5.957, 10.019, 7.282], [1.955, 10.019, 7.282], [5.955, 5.982, 7.282], [1.953, 5.982, 7.282], [4.114, 1.99, 8.757], [0.112, 1.99, 8.756], [3.947, 5.964, 8.853], [7.951, 10.022, 8.853], [3.949, 10.022, 8.853], [7.949, 5.964, 8.853], [4.108, 3.94, 10.098], [4.108, 0.041, 10.098], [0.106, 0.041, 10.098], [0.106, 3.94, 10.098], [7.746, 7.993, 10.155], [3.744, 7.993, 10.155], [5.724, 7.99, 11.435], [1.722, 7.99, 11.435], [2.205, 3.728, 11.582], [6.207, 3.728, 11.582], [6.208, 0.245, 11.582], [2.206, 0.245, 11.582], [4.271, 3.625, 12.599], [4.273, 0.354, 12.6], [0.271, 0.354, 12.6], [0.269, 3.624, 12.599], [4.482, 6.574, 12.744], [0.48, 6.573, 12.744], [0.483, 9.407, 12.743], [4.485, 9.407, 12.743], [6.256, 1.988, 13.136], [2.254, 1.988, 13.136], [6.32, 5.004, 13.422], [2.318, 5.004, 13.422], [6.323, 10.978, 13.421], [2.321, 10.978, 13.421], [2.385, 7.988, 13.539], [6.387, 7.988, 13.539], [4.258, 1.988, 13.963], [0.256, 1.988, 13.963], [4.329, 5.02, 14.076], [0.327, 5.02, 14.076], [4.332, 10.96, 14.075], [0.33, 10.96, 14.075], [0.362, 7.989, 14.157], [4.364, 7.989, 14.158], [3.33, 3.475, 14.424], [7.332, 3.475, 14.424], [3.332, 0.5, 14.424], [7.334, 0.5, 14.424], [7.38, 6.479, 14.47], [7.383, 9.499, 14.468], [3.381, 9.499, 14.468], [3.378, 6.479, 14.47], [5.353, 3.427, 15.19], [1.351, 3.427, 15.19], [5.355, 0.547, 15.19], [1.353, 0.547, 15.19], [5.398, 9.52, 15.293], [1.394, 6.456, 15.295], [5.396, 6.456, 15.295], [1.396, 9.52, 15.293], [7.371, 4.95, 15.981], [3.369, 4.95, 15.981], [7.39, 7.987, 16.016], [3.388, 7.987, 16.016], [7.374, 11.028, 15.976], [3.372, 11.028, 15.976], [7.356, 1.989, 15.955], [3.354, 1.989, 15.955], [5.382, 4.959, 16.758], [1.38, 4.959, 16.758], [5.392, 7.985, 16.777], [1.39, 7.985, 16.777], [5.384, 11.017, 16.752], [1.382, 11.017, 16.752], [5.382, 1.988, 16.739], [1.38, 1.988, 16.739], [4.451, 3.477, 17.12], [0.449, 3.477, 17.12], [4.456, 6.472, 17.15], [0.454, 6.472, 17.15], [4.458, 9.498, 17.147], [0.456, 9.498, 17.147], [4.452, 0.497, 17.116], [0.45, 0.497, 17.116], [2.479, 3.476, 17.888], [6.481, 3.477, 17.888], [2.481, 6.468, 17.889], [6.483, 6.468, 17.889], [2.483, 9.5, 17.879], [6.485, 9.5, 17.879], [2.48, 0.498, 17.876], [6.482, 0.498, 17.876], [0.471, 4.972, 18.67], [4.473, 4.972, 18.67], [0.47, 7.977, 18.666], [4.472, 7.977, 18.666], [0.47, 11.003, 18.657], [4.472, 11.003, 18.657], [0.47, 1.992, 18.657], [4.472, 1.992, 18.657], [6.5, 4.972, 19.428], [2.498, 4.972, 19.428], [6.496, 7.978, 19.4], [2.494, 7.978, 19.4], [6.497, 11.001, 19.398], [2.495, 11.001, 19.398], [6.5, 1.991, 19.423], [2.498, 1.991, 19.423], [5.568, 3.48, 19.807], [1.566, 3.48, 19.807], [5.567, 6.463, 19.792], [1.565, 6.463, 19.792], [5.568, 9.489, 19.77], [1.566, 9.489, 19.77], [5.567, 0.503, 19.786], [1.565, 0.503, 19.786], [3.59, 3.48, 20.591], [7.592, 3.48, 20.591], [3.579, 6.451, 20.57], [7.581, 6.451, 20.57], [3.575, 9.488, 20.538], [7.577, 9.488, 20.538], [3.58, 0.513, 20.564], [7.583, 0.513, 20.564]]}, "structure_relaxed_in_r2scan": {"lattice_angstrom": [[8.004, 0.0, 0.0], [0.0, 12.006, 0.0], [2.719, 1.489, 36.613]], "species": ["Ni", "Ni", "Ni", "Ni", "Ni", "Ni", "Ni", "Ni", "B", "B", "B", "B", "B", "B", "B", "B", "B", "B", "B", "B", "B", "B", "B", "B", "Ni", "Ni", "Ni", "Ni", "Ni", "Ni", "Ni", "Ni", "Ni", "Ni", "Ni", "Ni", "Ni", "Ni", "Ni", "Ni", "P", "P", "P", "P", "P", "P", "In", "In", "In", "In", "In", "In", "P", "P", "P", "P", "P", "P", "Ga", "Ga", "Ga", "Ga", "Ga", "Ga", "P", "P", "P", "P", "P", "P", "In", "In", "In", "In", "In", "In", "P", "P", "P", "P", "P", "P", "Ga", "Ga", "Ga", "Ga", "Ga", "Ga", "P", "P", "P", "P", "P", "P", "In", "In", "In", "In", "In", "In", "P", "P", "P", "P", "P", "P", "Ga", "Ga", "Ga", "Ga", "Ga", "Ga", "P", "P", "P", "P", "P", "P", "In", "In", "In", "In", "In", "In", "P", "P", "P", "P", "P", "P", "Ga", "Ga", "Ga", "Ga", "Ga", "Ga", "P", "P", "P", "P", "P", "P", "Ni", "Ni", "Ni", "Ni", "Ni", "Ni", "Ni", "Ni", "Ni", "Ni", "Ni", "Ni", "Ni", "Ni", "Ni", "Ni", "B", "B", "B", "B", "B", "B", "B", "B", "B", "B", "B", "B", "B", "B", "B", "B", "Ni", "Ni", "Ni", "Ni", "Ni", "Ni", "Ni", "Ni", "Ni", "Ni", "Ni", "Ni", "Ni", "Ni", "Ni", "Ni", "B", "B", "B", "B", "B", "B", "B", "B", "B", "B", "B", "B", "B", "B", "B", "B", "Ni", "Ni", "Ni", "Ni", "Ni", "Ni", "Ni", "Ni", "Ni", "Ni", "Ni", "Ni", "Ni", "Ni", "Ni", "Ni", "B", "B", "B", "B", "B", "B", "B", "B", "B", "B", "B", "B", "B", "B", "B", "B", "Ni", "Ni", "Ni", "Ni", "Ni", "Ni", "Ni", "Ni"], "cartesian_positions_angstrom": [[2.805, 6.461, -15.332], [6.807, 6.461, -15.332], [6.812, 9.54, -15.331], [2.81, 9.54, -15.331], [2.84, 0.53, -15.269], [6.842, 0.53, -15.269], [6.84, 3.464, -15.269], [2.838, 3.464, -15.269], [4.823, 9.518, -14.518], [0.821, 9.518, -14.518], [0.818, 6.485, -14.517], [4.82, 6.484, -14.517], [0.84, 0.511, -14.46], [4.842, 0.511, -14.46], [4.84, 3.481, -14.461], [0.838, 3.481, -14.461], [3.829, 8.0, -14.23], [7.831, 8.0, -14.23], [7.851, 5.024, -14.09], [3.849, 5.024, -14.09], [7.853, 10.976, -14.089], [3.851, 10.976, -14.089], [3.874, 1.997, -14.012], [7.876, 1.997, -14.012], [1.818, 8.001, -13.592], [5.82, 8.001, -13.592], [1.854, 5.004, -13.499], [5.856, 5.004, -13.499], [5.859, 10.995, -13.499], [1.857, 10.995, -13.499], [5.871, 1.997, -13.416], [1.869, 1.996, -13.416], [3.757, 6.639, -12.777], [7.759, 6.638, -12.777], [3.763, 9.36, -12.775], [7.765, 9.36, -12.775], [3.84, 0.383, -12.63], [7.842, 0.383, -12.63], [7.842, 3.612, -12.628], [3.839, 3.612, -12.628], [1.867, 0.049, -11.499], [5.869, 0.049, -11.499], [5.868, 3.951, -11.499], [1.866, 3.951, -11.499], [2.332, 8.006, -11.483], [6.334, 8.006, -11.483], [2.002, 10.043, -9.922], [6.004, 10.042, -9.922], [2.005, 5.968, -9.924], [6.007, 5.967, -9.924], [5.964, 2.0, -9.861], [1.962, 2.0, -9.861], [4.002, 10.0, -8.344], [4.005, 6.008, -8.346], [0.0, 10.0, -8.344], [0.003, 6.008, -8.346], [3.968, 2.002, -8.312], [7.97, 2.002, -8.312], [-0.004, -0.017, -7.023], [-0.003, 4.021, -7.023], [-0.008, 8.004, -7.032], [3.998, 11.989, -7.023], [3.999, 4.021, -7.023], [3.994, 8.004, -7.032], [6.0, -0.002, -5.713], [6.0, 4.005, -5.713], [5.997, 8.004, -5.717], [1.998, 12.004, -5.713], [1.998, 4.005, -5.713], [1.995, 8.004, -5.717], [6.003, 10.005, -4.164], [6.003, 2.001, -4.164], [6.003, 6.003, -4.164], [2.001, 10.005, -4.164], [2.001, 2.001, -4.164], [2.001, 6.003, -4.164], [8.004, 10.005, -2.616], [0.0, 2.001, -2.616], [0.0, 6.003, -2.616], [4.002, 10.005, -2.616], [4.002, 2.001, -2.616], [4.002, 6.003, -2.616], [0.0, 0.0, -1.308], [0.0, 4.002, -1.308], [0.0, 8.004, -1.308], [4.002, 12.006, -1.308], [4.002, 4.002, -1.308], [4.002, 8.004, -1.308], [6.003, 0.0, 0.0], [6.003, 4.002, 0.0], [6.003, 8.004, 0.0], [2.001, 12.006, 0.0], [2.001, 4.002, 0.0], [2.001, 8.004, 0.0], [6.003, 10.005, 1.549], [6.003, 2.001, 1.549], [6.003, 6.003, 1.549], [2.001, 10.005, 1.549], [2.001, 2.001, 1.549], [2.001, 6.003, 1.549], [8.004, 10.005, 3.098], [0.0, 2.001, 3.098], [0.0, 6.003, 3.098], [4.002, 10.005, 3.098], [4.002, 2.001, 3.098], [4.002, 6.003, 3.098], [0.0, 0.0, 4.406], [0.0, 4.002, 4.406], [0.0, 8.004, 4.406], [4.002, 12.006, 4.406], [4.002, 4.002, 4.406], [4.002, 8.004, 4.406], [6.005, -0.012, 5.702], [6.006, 4.01, 5.703], [6.0, 8.003, 5.738], [2.003, 11.994, 5.702], [2.003, 4.01, 5.703], [1.998, 8.003, 5.738], [2.105, 1.999, 7.22], [6.107, 1.999, 7.22], [5.959, 10.02, 7.283], [1.957, 10.02, 7.283], [5.96, 5.984, 7.282], [1.957, 5.984, 7.282], [4.119, 1.996, 8.766], [0.117, 1.996, 8.766], [3.953, 5.972, 8.847], [7.954, 10.026, 8.848], [3.952, 10.026, 8.848], [7.955, 5.972, 8.847], [4.107, 3.95, 10.1], [4.109, 0.04, 10.101], [0.107, 0.04, 10.101], [0.105, 3.95, 10.1], [7.724, 7.999, 10.15], [3.722, 7.999, 10.151], [5.703, 7.99, 11.42], [1.701, 7.99, 11.42], [2.218, 3.714, 11.575], [6.22, 3.714, 11.575], [6.221, 0.269, 11.576], [2.219, 0.269, 11.576], [4.28, 3.665, 12.579], [4.282, 0.315, 12.582], [0.28, 0.315, 12.582], [0.278, 3.665, 12.579], [4.506, 6.572, 12.763], [0.504, 6.572, 12.763], [0.505, 9.409, 12.762], [4.508, 9.409, 12.762], [6.256, 1.989, 13.139], [2.253, 1.989, 13.139], [6.325, 5.032, 13.417], [2.323, 5.032, 13.417], [6.329, 10.95, 13.415], [2.326, 10.95, 13.415], [2.408, 7.989, 13.522], [6.41, 7.989, 13.522], [4.261, 1.989, 13.951], [0.259, 1.989, 13.951], [4.333, 5.019, 14.085], [0.331, 5.019, 14.085], [4.335, 10.962, 14.084], [0.333, 10.962, 14.084], [0.39, 7.99, 14.175], [4.392, 7.99, 14.175], [3.346, 3.48, 14.412], [7.348, 3.48, 14.412], [3.348, 0.497, 14.413], [7.35, 0.497, 14.413], [7.385, 6.485, 14.475], [7.387, 9.494, 14.474], [3.385, 9.494, 14.474], [3.383, 6.485, 14.475], [5.379, 3.429, 15.188], [1.377, 3.429, 15.188], [5.382, 0.542, 15.191], [1.38, 0.542, 15.191], [5.413, 9.522, 15.306], [1.408, 6.46, 15.308], [5.41, 6.46, 15.308], [1.411, 9.522, 15.306], [7.374, 4.943, 15.995], [3.372, 4.943, 15.995], [7.387, 7.987, 16.034], [3.385, 7.987, 16.034], [7.378, 11.036, 15.992], [3.376, 11.036, 15.992], [7.368, 1.988, 15.958], [3.366, 1.988, 15.958], [5.389, 4.958, 16.768], [1.387, 4.958, 16.768], [5.398, 7.989, 16.788], [1.396, 7.989, 16.788], [5.393, 11.02, 16.766], [1.391, 11.02, 16.766], [5.392, 1.988, 16.747], [1.39, 1.988, 16.747], [4.458, 3.471, 17.123], [0.456, 3.471, 17.123], [4.457, 6.473, 17.159], [0.455, 6.473, 17.159], [4.461, 9.503, 17.157], [0.459, 9.503, 17.157], [4.459, 0.504, 17.123], [0.456, 0.504, 17.123], [2.484, 3.477, 17.892], [6.486, 3.477, 17.892], [2.483, 6.461, 17.893], [6.485, 6.461, 17.893], [2.487, 9.51, 17.89], [6.489, 9.51, 17.89], [2.484, 0.503, 17.886], [6.486, 0.503, 17.886], [0.455, 4.971, 18.687], [4.457, 4.971, 18.687], [0.453, 7.981, 18.682], [4.455, 7.981, 18.682], [0.458, 11.008, 18.678], [4.46, 11.008, 18.678], [0.456, 1.992, 18.68], [4.458, 1.992, 18.68], [6.483, 4.972, 19.439], [2.481, 4.972, 19.439], [6.481, 7.975, 19.417], [2.479, 7.975, 19.417], [6.484, 11.008, 19.42], [2.482, 11.008, 19.42], [6.483, 1.996, 19.434], [2.481, 1.996, 19.434], [5.553, 3.483, 19.818], [1.551, 3.483, 19.818], [5.547, 6.463, 19.799], [1.545, 6.463, 19.799], [5.551, 9.492, 19.786], [1.548, 9.492, 19.786], [5.551, 0.51, 19.798], [1.549, 0.51, 19.798], [3.561, 3.483, 20.6], [7.563, 3.483, 20.6], [3.558, 6.458, 20.585], [7.56, 6.458, 20.585], [3.562, 9.492, 20.547], [7.564, 9.492, 20.547], [3.562, 0.514, 20.583], [7.564, 0.514, 20.584]]}}, {"contact_face": "(010)", "contact_strains_percent": [2.2, 0.7], "area_angstrom2": 80.1, "formula": "B54Ga20In20Ni73P46", "electron_barrier_eV": 0.77, "hole_barrier_eV": 0.97, "interface_energy_J_per_m2": 0.85, "rough_electron_barriers_at_the_semiconductors_upper_and_lower_faces_from_the_field_in_its_middle_eV": [0.61, 0.93], "k_mesh": [4, 4, 1], "largest_force_eV_per_angstrom": 0.056, "relaxation_settled": true, "thickest_mixed_layer_angstrom": 0.5, "contact_atoms": 127, "contact_atoms_over_3.6_angstrom_from_the_semiconductors": 73, "structure_from_the_learned_potential": {"lattice_angstrom": [[4.002, 8.004, 0.0], [-8.004, 4.002, 0.0], [-0.97, -2.641, 37.182]], "species": ["B", "B", "B", "B", "B", "B", "B", "B", "B", "B", "B", "B", "B", "B", "B", "B", "B", "B", "Ni", "Ni", "Ni", "Ni", "Ni", "Ni", "Ni", "Ni", "Ni", "Ni", "Ni", "Ni", "Ni", "Ni", "Ni", "Ni", "Ni", "Ni", "P", "P", "P", "P", "P", "In", "In", "In", "In", "In", "P", "P", "P", "P", "P", "Ga", "Ga", "Ga", "Ga", "Ga", "P", "P", "P", "P", "P", "In", "In", "In", "In", "In", "P", "P", "P", "P", "P", "Ga", "Ga", "Ga", "Ga", "Ga", "P", "P", "P", "P", "P", "In", "In", "In", "In", "In", "P", "P", "P", "P", "P", "Ga", "Ga", "Ga", "Ga", "Ga", "P", "P", "P", "P", "P", "In", "In", "In", "In", "In", "P", "P", "P", "P", "P", "Ga", "Ga", "Ga", "Ga", "Ga", "Ni", "P", "P", "P", "P", "P", "P", "Ni", "Ni", "Ni", "Ni", "Ni", "Ni", "Ni", "Ni", "Ni", "Ni", "Ni", "Ni", "Ni", "Ni", "Ni", "Ni", "Ni", "Ni", "B", "B", "B", "B", "B", "B", "B", "B", "B", "B", "B", "B", "B", "B", "B", "B", "B", "B", "Ni", "Ni", "Ni", "Ni", "Ni", "Ni", "Ni", "Ni", "Ni", "Ni", "Ni", "Ni", "Ni", "Ni", "Ni", "Ni", "Ni", "Ni", "B", "B", "B", "B", "B", "B", "B", "B", "B", "B", "B", "B", "B", "B", "B", "B", "B", "B", "Ni", "Ni", "Ni", "Ni", "Ni", "Ni", "Ni", "Ni", "Ni", "Ni", "Ni", "Ni", "Ni", "Ni", "Ni", "Ni", "Ni", "Ni"], "cartesian_positions_angstrom": [[3.764, 7.57, -15.398], [-1.576, 3.593, -15.377], [1.098, 8.946, -15.38], [-0.249, 6.24, -15.368], [2.437, 4.945, -15.364], [-2.924, 7.538, -15.352], [1.086, 2.22, -15.351], [-4.215, 4.944, -15.337], [-1.569, 10.249, -15.342], [1.104, 5.608, -14.392], [-4.272, 8.241, -14.376], [2.419, 8.273, -14.386], [-0.237, 9.602, -14.38], [-2.893, 10.881, -14.368], [-0.253, 2.887, -14.372], [-5.578, 5.599, -14.35], [-1.581, 6.862, -14.356], [-2.857, 4.286, -14.275], [-2.255, 2.302, -13.911], [3.129, 6.333, -13.897], [0.453, 7.602, -13.869], [1.705, 3.6, -13.861], [-0.871, 4.873, -13.865], [-7.608, 4.8, -13.861], [-2.296, 8.838, -13.842], [-4.819, 3.647, -13.815], [-3.575, 6.232, -13.814], [-4.467, 8.337, -12.395], [1.17, 5.691, -12.384], [-0.303, 9.588, -12.373], [-0.25, 2.749, -12.356], [2.297, 8.461, -12.353], [-2.675, 10.808, -12.333], [-1.426, 6.871, -12.328], [-5.78, 5.609, -12.304], [-2.692, 4.143, -12.188], [-2.52, 8.579, -11.567], [0.291, 0.61, -11.559], [0.475, 7.626, -11.525], [-4.722, 3.804, -11.524], [1.595, 3.713, -11.52], [-1.958, 2.412, -10.273], [-1.993, 5.666, -10.135], [1.945, 5.958, -9.884], [-1.93, 10.191, -9.658], [-5.979, 5.945, -9.621], [-3.801, 2.001, -8.378], [-0.089, 5.938, -8.349], [-4.062, 10.069, -8.314], [-3.852, 5.997, -8.332], [-0.134, 2.028, -8.328], [-3.954, 3.984, -7.021], [-3.979, 8.013, -7.026], [-0.059, 0.058, -6.994], [-0.004, 3.994, -7.0], [0.01, 7.98, -7.081], [-6.001, 4.001, -5.748], [2.018, 3.996, -5.725], [1.964, 7.996, -5.701], [-1.991, 4.001, -5.685], [-1.978, 8.019, -5.738], [-2.001, 10.005, -4.164], [-6.003, 6.003, -4.164], [2.001, 6.003, -4.164], [-2.001, 2.001, -4.164], [-2.001, 6.003, -4.164], [0.0, 10.005, -2.616], [-4.002, 6.003, -2.616], [-4.002, 10.005, -2.616], [0.0, 2.001, -2.616], [0.0, 6.003, -2.616], [-4.002, 4.002, -1.308], [-4.002, 8.004, -1.308], [0.0, 0.0, -1.308], [0.0, 4.002, -1.308], [0.0, 8.004, -1.308], [-6.003, 4.002, 0.0], [2.001, 4.002, 0.0], [2.001, 8.004, 0.0], [-2.001, 4.002, 0.0], [-2.001, 8.004, 0.0], [-2.001, 10.005, 1.549], [-6.003, 6.003, 1.549], [2.001, 6.003, 1.549], [-2.001, 2.001, 1.549], [-2.001, 6.003, 1.549], [0.0, 10.005, 3.098], [-4.002, 6.003, 3.098], [-4.002, 10.005, 3.098], [0.0, 2.001, 3.098], [0.0, 6.003, 3.098], [-4.002, 4.002, 4.406], [-4.002, 8.004, 4.406], [0.0, 0.0, 4.406], [0.0, 4.002, 4.406], [0.0, 8.004, 4.406], [-6.01, 4.014, 5.734], [2.01, 3.99, 5.738], [2.018, 7.941, 5.728], [-2.003, 4.05, 5.71], [-2.015, 8.004, 5.685], [-1.992, 2.005, 7.152], [-2.024, 9.981, 7.23], [-2.068, 6.062, 7.278], [-6.041, 6.008, 7.304], [2.104, 5.95, 7.346], [0.028, 9.972, 8.679], [-0.01, 5.991, 8.749], [-0.097, 1.976, 8.829], [-4.066, 6.042, 8.905], [-3.857, 9.89, 8.978], [0.287, 7.979, 10.012], [-4.143, 3.934, 10.008], [-0.284, 4.028, 10.038], [3.948, 7.969, 10.096], [-4.209, 7.811, 10.561], [-2.974, 9.742, 11.268], [-5.996, 4.184, 11.598], [2.147, 7.145, 11.643], [-1.181, 8.556, 11.714], [1.293, 3.917, 11.729], [-1.878, 5.659, 11.747], [-2.785, 2.94, 11.771], [-5.149, 9.166, 12.501], [-0.928, 3.774, 12.515], [-2.806, 7.459, 12.547], [1.146, 8.891, 12.542], [-3.932, 11.693, 12.562], [-3.854, 4.882, 12.583], [0.232, 6.181, 12.594], [-4.986, 2.48, 12.612], [-6.556, 6.027, 12.643], [-0.697, 8.248, 14.033], [-3.184, 9.619, 14.062], [0.939, 4.194, 14.063], [2.124, 7.038, 14.06], [-1.853, 5.627, 14.072], [-3.074, 2.958, 14.092], [-5.882, 4.227, 14.115], [-0.609, 1.626, 14.122], [-4.605, 6.958, 14.134], [-5.177, 8.99, 14.568], [-1.145, 3.637, 14.586], [-2.6, 7.588, 14.592], [1.424, 8.954, 14.587], [-3.887, 11.633, 14.593], [-3.863, 4.954, 14.599], [0.135, 6.285, 14.585], [-6.551, 6.224, 14.635], [-1.199, 10.286, 14.629], [1.475, 5.63, 15.557], [0.113, 9.603, 15.578], [-3.885, 8.296, 15.593], [-2.509, 4.298, 15.593], [-1.22, 6.942, 15.589], [-2.561, 10.933, 15.6], [0.129, 2.934, 15.603], [-5.2, 5.593, 15.609], [2.784, 8.298, 15.602], [-7.207, 4.929, 16.169], [-4.525, 3.613, 16.154], [-1.885, 2.288, 16.174], [-4.55, 10.295, 16.141], [-1.891, 8.938, 16.155], [0.779, 7.625, 16.129], [-5.88, 7.621, 16.176], [-3.196, 6.272, 16.162], [-0.515, 4.949, 16.131], [-5.204, 5.606, 17.666], [-2.533, 4.284, 17.659], [0.126, 2.944, 17.658], [-2.544, 10.939, 17.662], [0.116, 9.612, 17.655], [2.79, 8.282, 17.655], [-3.878, 8.282, 17.658], [-1.206, 6.946, 17.655], [1.46, 5.623, 17.643], [-7.211, 4.943, 18.224], [-4.544, 3.608, 18.216], [-1.876, 2.278, 18.213], [-4.544, 10.281, 18.212], [-1.88, 8.947, 18.217], [0.788, 7.619, 18.204], [-5.876, 7.612, 18.212], [-3.207, 6.276, 18.225], [-0.539, 4.95, 18.209], [-5.879, 4.274, 19.202], [-3.21, 2.941, 19.195], [-0.541, 1.61, 19.199], [-3.211, 9.611, 19.206], [-0.543, 8.286, 19.2], [2.124, 6.947, 19.186], [-4.542, 6.942, 19.2], [-1.873, 5.612, 19.206], [0.793, 4.284, 19.188], [-3.875, 11.607, 19.758], [-1.211, 10.287, 19.767], [1.46, 8.946, 19.751], [-5.207, 8.941, 19.748], [-2.538, 7.611, 19.764], [0.123, 6.292, 19.748], [-6.542, 6.282, 19.756], [-3.874, 4.929, 19.764], [-1.211, 3.611, 19.752], [-5.888, 4.275, 21.269], [-3.214, 2.924, 21.259], [-0.538, 1.602, 21.247], [-3.196, 9.605, 21.278], [-0.549, 8.319, 21.258], [2.136, 6.938, 21.247], [-4.53, 6.92, 21.251], [-1.882, 5.599, 21.274], [0.779, 4.295, 21.238]]}, "structure_relaxed_in_r2scan": {"lattice_angstrom": [[4.002, 8.004, 0.0], [-8.004, 4.002, 0.0], [-0.967, -2.634, 37.197]], "species": ["B", "B", "B", "B", "B", "B", "B", "B", "B", "B", "B", "B", "B", "B", "B", "B", "B", "B", "Ni", "Ni", "Ni", "Ni", "Ni", "Ni", "Ni", "Ni", "Ni", "Ni", "Ni", "Ni", "Ni", "Ni", "Ni", "Ni", "Ni", "Ni", "P", "P", "P", "P", "P", "In", "In", "In", "In", "In", "P", "P", "P", "P", "P", "Ga", "Ga", "Ga", "Ga", "Ga", "P", "P", "P", "P", "P", "In", "In", "In", "In", "In", "P", "P", "P", "P", "P", "Ga", "Ga", "Ga", "Ga", "Ga", "P", "P", "P", "P", "P", "In", "In", "In", "In", "In", "P", "P", "P", "P", "P", "Ga", "Ga", "Ga", "Ga", "Ga", "P", "P", "P", "P", "P", "In", "In", "In", "In", "In", "P", "P", "P", "P", "P", "Ga", "Ga", "Ga", "Ga", "Ga", "Ni", "P", "P", "P", "P", "P", "P", "Ni", "Ni", "Ni", "Ni", "Ni", "Ni", "Ni", "Ni", "Ni", "Ni", "Ni", "Ni", "Ni", "Ni", "Ni", "Ni", "Ni", "Ni", "B", "B", "B", "B", "B", "B", "B", "B", "B", "B", "B", "B", "B", "B", "B", "B", "B", "B", "Ni", "Ni", "Ni", "Ni", "Ni", "Ni", "Ni", "Ni", "Ni", "Ni", "Ni", "Ni", "Ni", "Ni", "Ni", "Ni", "Ni", "Ni", "B", "B", "B", "B", "B", "B", "B", "B", "B", "B", "B", "B", "B", "B", "B", "B", "B", "B", "Ni", "Ni", "Ni", "Ni", "Ni", "Ni", "Ni", "Ni", "Ni", "Ni", "Ni", "Ni", "Ni", "Ni", "Ni", "Ni", "Ni", "Ni"], "cartesian_positions_angstrom": [[3.768, 7.572, -15.385], [-1.58, 3.584, -15.369], [1.093, 8.944, -15.366], [-0.244, 6.247, -15.355], [2.437, 4.946, -15.355], [-2.924, 7.542, -15.352], [1.084, 2.215, -15.336], [-4.223, 4.935, -15.333], [-1.569, 10.243, -15.33], [1.104, 5.608, -14.4], [-4.272, 8.232, -14.37], [2.424, 8.272, -14.377], [-0.24, 9.601, -14.363], [-2.892, 10.878, -14.356], [-0.261, 2.883, -14.369], [-5.575, 5.593, -14.346], [-1.58, 6.869, -14.365], [-2.862, 4.272, -14.291], [-2.262, 2.291, -13.896], [3.133, 6.335, -13.886], [0.464, 7.607, -13.855], [1.709, 3.594, -13.854], [-0.876, 4.874, -13.862], [-7.599, 4.809, -13.842], [-2.314, 8.845, -13.828], [-4.839, 3.638, -13.801], [-3.565, 6.228, -13.825], [-4.48, 8.344, -12.38], [1.179, 5.693, -12.384], [-0.297, 9.575, -12.338], [-0.287, 2.749, -12.354], [2.323, 8.47, -12.329], [-2.731, 10.787, -12.319], [-1.442, 6.852, -12.339], [-5.744, 5.624, -12.287], [-2.684, 4.149, -12.203], [-2.513, 8.572, -11.574], [0.329, 0.633, -11.554], [0.475, 7.615, -11.542], [-4.719, 3.776, -11.532], [1.562, 3.708, -11.539], [-1.977, 2.398, -10.278], [-1.999, 5.678, -10.141], [1.964, 5.923, -9.896], [-1.926, 10.219, -9.683], [-5.99, 5.928, -9.636], [-3.815, 1.999, -8.371], [-0.074, 5.938, -8.36], [-4.045, 10.069, -8.322], [-3.862, 6.002, -8.335], [-0.138, 2.031, -8.334], [-3.963, 3.987, -7.019], [-3.977, 8.009, -7.031], [-0.061, 0.06, -6.999], [-0.001, 3.995, -7.002], [0.009, 7.976, -7.085], [-6.009, 4.003, -5.74], [2.019, 3.999, -5.721], [1.963, 7.998, -5.698], [-1.99, 4.004, -5.682], [-1.978, 8.018, -5.733], [-2.001, 10.005, -4.164], [-6.003, 6.003, -4.164], [2.001, 6.003, -4.164], [-2.001, 2.001, -4.164], [-2.001, 6.003, -4.164], [0.0, 10.005, -2.616], [-4.002, 6.003, -2.616], [-4.002, 10.005, -2.616], [0.0, 2.001, -2.616], [0.0, 6.003, -2.616], [-4.002, 4.002, -1.308], [-4.002, 8.004, -1.308], [0.0, 0.0, -1.308], [0.0, 4.002, -1.308], [0.0, 8.004, -1.308], [-6.003, 4.002, 0.0], [2.001, 4.002, 0.0], [2.001, 8.004, 0.0], [-2.001, 4.002, 0.0], [-2.001, 8.004, 0.0], [-2.001, 10.005, 1.549], [-6.003, 6.003, 1.549], [2.001, 6.003, 1.549], [-2.001, 2.001, 1.549], [-2.001, 6.003, 1.549], [0.0, 10.005, 3.098], [-4.002, 6.003, 3.098], [-4.002, 10.005, 3.098], [0.0, 2.001, 3.098], [0.0, 6.003, 3.098], [-4.002, 4.002, 4.406], [-4.002, 8.004, 4.406], [0.0, 0.0, 4.406], [0.0, 4.002, 4.406], [0.0, 8.004, 4.406], [-6.006, 4.014, 5.73], [2.007, 3.985, 5.728], [2.011, 7.944, 5.726], [-2.006, 4.046, 5.714], [-2.014, 8.009, 5.684], [-1.999, 1.998, 7.166], [-2.038, 9.985, 7.239], [-2.069, 6.064, 7.276], [-6.038, 6.005, 7.313], [2.097, 5.942, 7.339], [0.016, 9.97, 8.702], [-0.02, 5.974, 8.758], [-0.1, 1.969, 8.842], [-4.056, 6.061, 8.916], [-3.878, 9.901, 8.974], [0.294, 7.961, 10.026], [-4.155, 3.951, 10.02], [-0.33, 4.005, 10.064], [3.918, 7.959, 10.107], [-4.212, 7.842, 10.559], [-2.934, 9.726, 11.267], [-5.976, 4.175, 11.625], [2.141, 7.151, 11.649], [-1.148, 8.524, 11.745], [1.26, 3.929, 11.744], [-1.866, 5.686, 11.75], [-2.805, 2.908, 11.755], [-5.151, 9.149, 12.479], [-0.969, 3.771, 12.501], [-2.826, 7.482, 12.54], [1.187, 8.901, 12.559], [-3.925, 11.719, 12.556], [-3.824, 4.86, 12.548], [0.228, 6.19, 12.557], [-4.987, 2.465, 12.607], [-6.552, 6.031, 12.638], [-0.687, 8.251, 14.029], [-3.186, 9.614, 14.058], [0.913, 4.198, 14.039], [2.122, 7.023, 14.05], [-1.855, 5.638, 14.054], [-3.069, 2.958, 14.086], [-5.872, 4.242, 14.1], [-0.601, 1.639, 14.1], [-4.593, 6.961, 14.121], [-5.182, 8.987, 14.554], [-1.145, 3.642, 14.586], [-2.6, 7.589, 14.597], [1.438, 8.954, 14.598], [-3.881, 11.633, 14.589], [-3.858, 4.951, 14.59], [0.135, 6.284, 14.572], [-6.54, 6.228, 14.639], [-1.196, 10.291, 14.631], [1.476, 5.628, 15.542], [0.118, 9.611, 15.572], [-3.89, 8.3, 15.579], [-2.507, 4.304, 15.586], [-1.216, 6.941, 15.587], [-2.553, 10.931, 15.585], [0.138, 2.932, 15.59], [-5.193, 5.596, 15.591], [2.792, 8.298, 15.591], [-7.21, 4.921, 16.179], [-4.52, 3.618, 16.169], [-1.873, 2.288, 16.18], [-4.547, 10.298, 16.154], [-1.887, 8.934, 16.162], [0.774, 7.625, 16.144], [-5.874, 7.623, 16.173], [-3.202, 6.274, 16.177], [-0.514, 4.953, 16.146], [-5.216, 5.613, 17.655], [-2.53, 4.289, 17.651], [0.13, 2.949, 17.647], [-2.535, 10.938, 17.651], [0.122, 9.613, 17.643], [2.794, 8.279, 17.647], [-3.873, 8.282, 17.65], [-1.209, 6.95, 17.649], [1.471, 5.622, 17.633], [-7.21, 4.945, 18.232], [-4.54, 3.612, 18.225], [-1.871, 2.281, 18.22], [-4.54, 10.282, 18.22], [-1.878, 8.945, 18.223], [0.792, 7.622, 18.215], [-5.875, 7.615, 18.218], [-3.206, 6.278, 18.23], [-0.536, 4.952, 18.217], [-5.877, 4.278, 19.208], [-3.208, 2.944, 19.198], [-0.538, 1.609, 19.204], [-3.211, 9.613, 19.212], [-0.539, 8.29, 19.206], [2.126, 6.948, 19.19], [-4.541, 6.943, 19.203], [-1.87, 5.614, 19.212], [0.795, 4.289, 19.193], [-3.875, 11.612, 19.782], [-1.213, 10.287, 19.785], [1.462, 8.954, 19.772], [-5.211, 8.942, 19.775], [-2.538, 7.613, 19.786], [0.124, 6.294, 19.77], [-6.542, 6.286, 19.782], [-3.87, 4.935, 19.781], [-1.206, 3.612, 19.773], [-5.891, 4.285, 21.275], [-3.212, 2.926, 21.258], [-0.541, 1.604, 21.258], [-3.198, 9.607, 21.279], [-0.546, 8.315, 21.26], [2.13, 6.944, 21.246], [-4.527, 6.923, 21.252], [-1.881, 5.609, 21.279], [0.785, 4.306, 21.244]]}}], "notes_on_the_results": {"notes": ["in cells 1 and 2 the two interfaces together are rich in the semiconductor's anions, as the search could choose among a face's endings and add atoms; a real contact with fewer to draw on could have another barrier", "the search could add or remove atoms at the chemical potentials given, as if from a reservoir, and the interface energy includes what that gained; had the two crystals been their only source, with pure elements left over or the alloy's proportions shifted, the same cells would give 1.31 J/m², or less if those elements reacted in turn", "along (001) this ordered alloy is a stack of pure planes, and the search tried only three of each face's four endings, so which parent compound's layer meets the contact, and a surplus of up to a plane, may come from that limit or from only a slight preference"]}, "run_times": ["structure search with the learned potential PET-MAD, 8 runs (171 to 246 atoms): 724 to 1,318 s each on 16 vCPUs (AMD EPYC, Intel Xeon).", "r²SCAN relaxation in our DFT code, 2 runs (213 to 246 atoms): 413 to 663 s each on 16 vCPUs (Intel Xeon).", "r²SCAN single point in our DFT code (246 atoms): 591 s on 60 vCPUs (Intel Xeon).", "r²SCAN single point in our DFT code (213 atoms): 223 s on 60 vCPUs (Intel Xeon)."]}